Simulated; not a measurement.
{"formula": "Fe2Ni", "space_group": "C2/m", "property": "magnetic ground state among collinear orders", "method": {"name": "r²SCAN", "program": "dft", "known_error": "On metals of V to Ni other than oxides and halides in our tests, it told rightly whether a magnet has a net moment or is an antiferromagnet in 82 of 96, made strong magnets' net moments 14% too large on average, and gave moments to 13 of 22 that have no magnetic order. Its competing phases and elements may have used any of our builds. Put on one zero, their energies agreed within 0.13 meV per atom in nine of ten, but about one magnetic run in fifty ended in another state."}, "notes": ["The moments are spins alone, and a site's is that within a sphere whose radius is about 0.4 of its atom's shortest bond.", "A label such as Fe2 counts that element's sites, in the structure's order.", "Moments that are too large can reverse the polarisation's sign, as they do in iron.", "r²SCAN puts the magnetic metals Cr, Fe and Co too low in energy beside many of their compounds, so one that has been made can seem unstable, most of all where that element is among its competing phases.", "In our tests r²SCAN made most magnetic metals' net moments too large, a few by over half. A weak moment can be several times too large, and even a large one may not be real."], "caution": "Some of these results are doubtful; see the notes after them.", "structure": {"cell": {"a": 8.916, "b": 2.885, "c": 5.646, "beta": 108.36}, "sites": [["Fe", "2a", 0, 0, 0], ["Fe", "2c", 0, 0, 0.5], ["Fe", "4i", 0.3322, 0, 0.169], ["Ni", "4i", 0.3378, 0, 0.6717]], "relaxed_in": "r²SCAN", "starting_structure": "a calculated one from the Alexandria database"}, "values": {"magnetic_order": "ferromagnetic", "kind_of_order_is_decided_in_this_method": true, "net_moment_μB_per_formula_unit": 6.41, "magnetisation_T": 2.17, "site_moments_μB": {"Fe2": 2.97, "Fe1": 2.95, "Fe3": 2.86, "Ni": 0.9}, "spin_polarisation_at_fermi_level_percent": -66, "list_of_orders": [{"order": "parallel spins", "energy_meV_per_magnetic_atom": 0}, {"order": "spins opposed in none of the Fe2–Fe3 pairs at 2.46 Å, all of the Fe3–Fe3 pairs at 2.47 Å, none of the Fe1–Fe3 pairs at 2.48 Å and all at 2.81 Å", "energy_meV_per_magnetic_atom": 130}, {"order": "spins opposed in none of the Fe2–Fe3 pairs at 2.46 Å, none of the Fe3–Fe3 pairs at 2.47 Å, half of the Fe1–Fe3 pairs at 2.48 Å and half at 2.81 Å", "energy_meV_per_magnetic_atom": 142}, {"order": "spins opposed in all of the Fe2–Fe3 pairs at 2.46 Å, none of the Fe3–Fe3 pairs at 2.47 Å, none of the Fe1–Fe3 pairs at 2.48 Å and none at 2.81 Å", "energy_meV_per_magnetic_atom": 173}]}, "ground_state": {"method": "r²SCAN", "program": "dft", "energy_above_hull_meV_per_atom": 47}, "notes_on_the_results": {"notes": ["By their coarse meshes of k-points, the list's energies can be several meV off.", "The polarisation is averaged over about 0.1 eV, and is negative since it favours the minority spin.", "The crystal's relaxation moved far from the starting structure.", "The crystal's relaxation began in space group Cm with 6 atoms in the primitive cell, and ended within 0.03 Å of the higher symmetry of space group C2/m.", "Another structure of this formula, one from Alexandria in space group Cmcm, lies 10 meV per atom below the crystal.", "This is the lowest state found from 21 collinear starts. The list's distances and energies, per Fe or Ni atom, are from rougher runs with fewer k-points, on the structure relaxed from parallel spins. With the two compared states relaxed and with the full k-points, the best other state lies 126 meV per Fe or Ni atom higher. The list leaves out further states, from +197 up."]}}